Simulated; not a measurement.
{"formula": "(NH4)2Ni(SO4)2·6H2O", "space_group": "P2_1/c", "property": "Bader charges", "method": {"name": "r²SCAN+U+rVV10 (U = 2.4 eV on Ni), with Bader's analysis of the density", "program": "our DFT code", "known_error": "In our tests on over 100 crystals, our DFT code's and VASP's mean charges of an element differed by 0.01 e in the median, and by about 0.3 e at most, in perchlorates, where our DFT code's match a calculation with all the electrons."}, "notes": ["Sites are numbered by element in the order of the structure's list, and are given only where an element's atoms differ by 0.05 e or more.", "A Bader charge is not an oxidation state: in a salt it's usually smaller, and in an alloy it also counts how the atoms share the space.", "Our own script averages the atoms' charges, and gives any maximum of the density on a bond between two like atoms of a non-metal or metalloid to those atoms.", "The remaining notes are on the crystal's structure and ground state.", "In our tests on oxides of divalent Mn or Ni, the gap in r²SCAN with a U was mostly too narrow, by up to 1.8 eV.", "r²SCAN+U+rVV10 can choose the wrong magnetic order, or give one to a crystal that really has none."], "caution": "The crystal's structure or ground state is in some doubt; see the notes after the results.", "values": {"mean_charges_e": {"N": -1.19, "H": 0.59, "Ni": 1.41, "S": 4.07, "O": -1.35}, "charges_of_unlike_sites_e": {"H1": 0.63, "H2": 0.64, "H3": 0.64, "H4": 0.5, "H5": 0.64, "H6": 0.64, "H7": 0.64, "H8": 0.52, "H9": 0.5, "H10": 0.51, "O1": -1.25, "O2": -1.43, "O3": -1.24, "O4": -1.42, "O5": -1.24, "O6": -1.42, "O7": -1.43}, "mean_basin_volumes_Å3": {"N": 15.8, "H": 2.0, "Ni": 8.9, "S": 3.6, "O": 16.8}}, "structure": {"cell": {"a": 6.224, "b": 12.199, "c": 8.986, "beta": 107.29}, "sites": [["N", "4e", 0.356, 0.1602, 0.6447], ["H", "4e", 0, 0.1877, 0.8616], ["H", "4e", 0.0558, 0.5958, 0.7667], ["H", "4e", 0.0908, 0.1185, 0.2578], ["H", "4e", 0.1924, 0.1703, 0.5767], ["H", "4e", 0.3167, 0.0868, 0.2216], ["H", "4e", 0.3213, 0.6456, 0.5252], ["H", "4e", 0.3416, 0.5546, 0.4097], ["H", "4e", 0.3803, 0.079, 0.6783], ["H", "4e", 0.392, 0.2095, 0.7413], ["H", "4e", 0.4576, 0.1811, 0.5768], ["Ni", "2a", 0, 0, 0], ["S", "4e", 0.2644, 0.629, 0.0848], ["O", "4e", 0.0402, 0.1131, 0.8396], ["O", "4e", 0.0549, 0.6743, 0.1082], ["O", "4e", 0.1597, 0.109, 0.174], ["O", "4e", 0.2137, 0.559, 0.946], ["O", "4e", 0.3037, 0.5664, 0.5067], ["O", "4e", 0.3884, 0.5641, 0.2242], ["O", "4e", 0.4117, 0.722, 0.0684]], "relaxed_in": "r²SCAN+U+rVV10 (U = 2.4 eV on Ni)", "starting_structure": "a measured one from the Crystallography Open Database"}, "ground_state": {"method": "r²SCAN+U+rVV10", "program": "our DFT code", "energy_above_hull_meV_per_atom": 0, "magnetic_order": "ferromagnetic", "kind_of_order_is_decided_in_this_method": false}, "notes_on_the_results": {"notes": ["The remaining notes are on the crystal's structure and ground state.", "The magnetic order is undecided, since the lowest states are too close to rank with confidence."]}, "run_times": {"this_property": ["Our DFT code, r²SCAN+U+rVV10 single point with Bader charges (78 atoms, 72 k-points, spin-polarised): 5.3 min on 16 vCPUs (Intel Xeon)."]}}